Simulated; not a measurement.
{"formula": "CaHfCu10", "space_group": "Pmmm", "property": "electric field gradients and quadrupole couplings", "method": {"name": "r²SCAN", "program": "dft", "known_error": "In our tests on 74 crystals, 83 quadrupole couplings of various elements lay typically 10% from the measured ones, and within 25% four times in five, though small ones can be far off."}, "notes": ["The gradients are for atoms at rest. Vzz is the tensor's principal value of largest size. A coupling is the size of eQVzz/h, for the isotope's tabulated quadrupole moment Q (Stone, IAEA, INDC(NDS)-0833, 2021). A site's number counts its element's sites in the structure's order.", "Spin–orbit coupling is left out, which can move the gradients at and beside Hf. In our tests it moved some heavy elements' by next to nothing, and Bi's in Bi₂Se₃ by over half."], "caution": "Some of these results are doubtful; see the notes after them.", "structure": {"cell": {"a": 4.014, "b": 4.93, "c": 8.537}, "sites": [["Ca", "1a", 0, 0, 0], ["Hf", "1g", 0, 0.5, 0.5], ["Cu", "1d", 0.5, 0, 0.5], ["Cu", "1f", 0.5, 0.5, 0], ["Cu", "2q", 0, 0, 0.3408], ["Cu", "2r", 0, 0.5, 0.1757], ["Cu", "4v", 0.5, 0.2575, 0.2615]], "relaxed_in": "r²SCAN", "starting_structure": "a calculated one from the Alexandria database"}, "values": {"sites": {"Ca": {"Vzz_1e21_V_per_m2": 2.85, "asymmetry": 0.26, "isotope": "43Ca", "quadrupole_coupling_size_MHz": 2.82, "highest_NQR_line_MHz": 0.599}, "Hf": {"Vzz_1e21_V_per_m2": 19.8, "asymmetry": 0.32, "isotope": "177Hf", "quadrupole_coupling_size_MHz": 1614, "highest_NQR_line_MHz": 342}, "Cu1": {"Vzz_1e21_V_per_m2": 3.44, "asymmetry": 0.94, "Vzz_axis": "along b", "isotope": "63Cu", "quadrupole_coupling_size_MHz": 18.3, "highest_NQR_line_MHz": 10.4}, "Cu2": {"Vzz_1e21_V_per_m2": 5.34, "asymmetry": 0.6, "Vzz_axis": "along b", "isotope": "63Cu", "quadrupole_coupling_size_MHz": 28.4, "highest_NQR_line_MHz": 15.0}, "Cu3": {"Vzz_1e21_V_per_m2": -3.71, "asymmetry": 0.14, "Vzz_axis": "along a", "isotope": "63Cu", "quadrupole_coupling_size_MHz": 19.8, "highest_NQR_line_MHz": 9.91}, "Cu4": {"Vzz_1e21_V_per_m2": -3.44, "asymmetry": 0.11, "Vzz_axis": "along a", "isotope": "63Cu", "quadrupole_coupling_size_MHz": 18.3, "highest_NQR_line_MHz": 9.16}, "Cu5": {"Vzz_1e21_V_per_m2": 4.71, "asymmetry": 0.65, "Vzz_axis": "at 59° to its shortest bond (to Cu)", "isotope": "63Cu", "quadrupole_coupling_size_MHz": 25.1, "highest_NQR_line_MHz": 13.4}}}, "ground_state": {"method": "r²SCAN", "program": "dft", "energy_above_hull_meV_per_atom": 57, "magnetic_order": "none"}, "notes_on_the_results": {"notes": ["By Löwdin's projections, Cu2's d orbitals hold 9.78 electrons, and dxy + dx²−y² − (dxz + dyz)/2 − dz² is −0.02, with z along the axis of Vzz; Cu3's d orbitals hold 9.74 electrons, and dxy + dx²−y² − (dxz + dyz)/2 − dz² is −0.01, with z along the axis of Vzz; Cu5's d orbitals hold 9.77 electrons, and dxy + dx²−y² − (dxz + dyz)/2 − dz² is −0.01, with z along the axis of Vzz. These counts move charge from anions to cations, so they compare only between sites with like neighbours, and to about 0.03 electron. A positive imbalance makes Vzz more positive, but uneven p orbitals, which aren't counted, often outweigh it.", "At Ca and Hf, a coarser mesh of k-points may change the gradient by up to a quarter, or by 0.04 × 10²¹ V/m² where it is small.", "Where the asymmetry is near 1, Vzz's sign and axis say little."]}, "run_times": {"this_property": ["r²SCAN single point with electric field gradients (12 atoms, 1,144 k-points): 38 s on 16 vCPUs (Intel Xeon).", "r²SCAN single point with electric field gradients (12 atoms, 504 k-points): 60 s on 4 vCPUs (Intel Xeon).", "r²SCAN single point (12 atoms, 504 k-points): 2.2 min on 4 vCPUs (Intel Xeon).", "Together these used 23 vCPU-minutes."]}}